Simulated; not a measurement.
{"formula": "Pb4O(BO3)(PO4)", "space_group": "P2_1/c", "property": "doping limits", "method": {"name": "r²SCAN supercells of the charged native defects, at one k-point, corrected for their size, and set against HSE06's band edges", "program": "VASP 6.6.1, with our DFT code for the band edges and the permittivity, and pydefect 0.10.1 for the correction", "known_error": "Where two crystals' limits differed by 0.75 eV or more, the one with the lower value had reached the higher measured carrier density in 26 of 26 p-type pairs, mostly against three oxides, and 36 of 47 n-type ones, and in wide gaps the limits can be too hopeful by 0.7 eV or more."}, "notes": ["A limit is the Fermi level at which the first of these native defects costs nothing, and says nothing of whether a dopant dissolves or is shallow.", "The remaining notes are on the crystal's structure and ground state.", "The gap in r²SCAN is typically 20 to 30% too narrow, by our tests.", "With spin–orbit coupling a gap in r²SCAN is usually too narrow, so it needn't be nearer the real one than the gap without."], "caution": "The crystal's structure or ground state is in some doubt; see the notes after the results.", "structure": {"cell": {"a": 10.202, "b": 7.029, "c": 13.004, "beta": 112.93}, "sites": [["Pb", "4e", 0.0465, 0.1966, 0.4247], ["Pb", "4e", 0.2594, 0.0086, 0.7938], ["Pb", "4e", 0.2724, 0.5085, 0.7688], ["Pb", "4e", 0.3662, 0.7278, 0.0674], ["B", "4e", 0.0398, 0.7396, 0.3585], ["P", "4e", 0.3974, 0.2503, 0.1031], ["O", "4e", 0.0251, 0.126, 0.5983], ["O", "4e", 0.0347, 0.0973, 0.2123], ["O", "4e", 0.1851, 0.7484, 0.8859], ["O", "4e", 0.2098, 0.7202, 0.1639], ["O", "4e", 0.2941, 0.0821, 0.0917], ["O", "4e", 0.3242, 0.1093, 0.5055], ["O", "4e", 0.4323, 0.1417, 0.7141], ["O", "4e", 0.4627, 0.6767, 0.4022]], "relaxed_in": "r²SCAN", "starting_structure": "a measured one from the Crystallography Open Database"}, "values": {"host_band_gap_eV": 3.91, "p_type_limit_above_valence_band_eV": 1.2, "n_type_limit_below_conduction_band_eV": null, "growth_for_these_limits": "the best for each doping"}, "ground_state": {"method": "r²SCAN", "program": "our DFT code", "energy_above_hull_meV_per_atom": 0, "magnetic_order": "none"}, "notes_on_the_results": {"notes": ["The limits are from vacancies of Pb, B, P and O; the vacancies of whole BO₃ and PO₄ groups; interstitial Pb, B, P and O; the antisites Pb on B, Pb on P, Pb on O, B on Pb, B on P, B on O, P on Pb, P on B, P on O, O on Pb, O on B and O on P. Of the sites of Pb and O, only three each were calculated. Net charges are in brackets, with any spin. The elements' usual charges are no guide here, so each is taken with its electrons paired at growing charges of both signs, up to one that is too great for it, and beyond 4 only as far as its ions' full charges lead. Unpaired electrons are tried where one of those states has a level for them. A listed state needn't be the defect's stable one anywhere in the gap, and at a high charge may include carriers that the host traps beside it. A defect that rebuilds its bonds in a way that wasn't calculated may cost less, which would make a limit too hopeful. No group was calculated as an interstitial. The supercell has 112 atoms, and its images lie 12.4 Å apart. There, at one mean-value k-point, away from Γ, VASP relaxed 452 defect structures with PBEsol, and then, with r²SCAN, each defect's best at each charge that it held. A relaxation stops, often at its first step in the second functional, once it is predicted to gain under 4 meV more in the first or 8 meV in the second, and that gain is counted. One that runs out of steps may have up to 50 meV left. The size correction (after Kumagai and Oba) uses a static permittivity of 20 to 33 by axis.", "Aligned by the mean electrostatic potential, HSE06's valence-band top lies 0.50 eV below r²SCAN's, and its conduction-band bottom 0.17 eV above r²SCAN's, whose gap is 3.24 eV with the supercell's settings. These values leave out spin–orbit coupling, which narrows the ground state's gap by 0.23 eV. The chemical potentials are bounded by the crystal's competing phases, calculated in our DFT code with r²SCAN at 0 K, and by O₂ at 1000 K and 1 bar, with free energies from CODATA and the NIST-JANAF tables. Any lower form of its own formula is ignored.", "p-type limit: 1.20 eV, counted from the valence-band top into the gap. With the Fermi level there, the PO₄ vacancy (3+) costs nothing. This is in the growth that favours p-type doping most, with chemical potentials, counted from the elements at 0 K, of −1.46 eV for Pb, −5.05 eV for B, −6.88 eV for P and −1.10 eV for O, in equilibrium with O₂ gas at 1000 K and 1 bar, solid Pb₂B₂O₅ from the Materials Project and solid Pb₄O(PO₄)₂ from the Materials Project.", "In that growth, with the Fermi level at the valence-band top, the formation energies, in the order in which the donors would pin it, are −3.59 eV for the PO₄ vacancy (3+), −3.10 eV for the BO₃ vacancy (3+), −1.81 eV for the O vacancy (2+), −1.41 eV for interstitial Pb (2+), −2.00 eV for interstitial B (3+), −2.61 eV for Pb on O (4+), −2.96 eV for B on O (5+), −1.18 eV for P on B (2+), −0.60 eV for the PO₄ vacancy (2+, spin 1/2), −0.84 eV for P on Pb (3+), −0.36 eV for the BO₃ vacancy (2+, spin 1/2), −0.74 eV for interstitial P (5+), −0.58 eV for B on O (4+, spin 1/2), −0.42 eV for Pb on O (3+, spin 1/2), −0.05 eV for Pb on B (3+), 0.00 eV for B on Pb (+), 0.27 eV for B on P (5+, spin 1/2), 0.27 eV for the B vacancy (4+, spin 1/2), 0.49 eV for B on P (4+), 0.96 eV for interstitial P (4+, spin 1/2), 0.88 eV for B on P (3+, spin 1/2), 0.88 eV for Pb on P (3+), 1.08 eV for the B vacancy (3+, spin 1), 1.93 eV for P on O (5+), 0.80 eV for interstitial B (2+, spin 1/2), 1.45 eV for interstitial P (3+), 0.49 eV for the O vacancy (+, spin 1/2), 1.00 eV for B on P (2+), 1.22 eV for Pb on B (2+, spin 1/2), 1.31 eV for the Pb vacancy (2+), 2.90 eV for O on Pb (4+), 3.16 eV for P on O (4+, spin 1/2), 1.78 eV for Pb on O (2+), 1.90 eV for the B vacancy (2+, spin 1/2), 2.91 eV for B on O (3+), 3.03 eV for the P vacancy (3+, spin 1), 3.12 eV for O on Pb (3+, spin 1/2), 2.19 eV for Pb on P (2+, spin 1/2), 2.64 eV for interstitial O (2+), 2.66 eV for P on Pb (2+, spin 1/2), 1.48 eV for Pb on B (+), 4.52 eV for P on O (3+), 4.74 eV for O on P (3+), 1.67 eV for interstitial O (+, spin 1/2), 1.68 eV for interstitial Pb (+, spin 1/2), 3.89 eV for O on Pb (2+), 2.10 eV for the BO₃ vacancy (+), 4.31 eV for interstitial P (2+, spin 1/2), 2.22 eV for Pb on P (+), 2.25 eV for the Pb vacancy (+, spin 1/2), 4.64 eV for O on P (2+, spin 1/2), 2.39 eV for the PO₄ vacancy (+), 5.67 eV for B on O (2+, spin 1/2), 3.31 eV for P on Pb (+), 3.53 eV for the P vacancy (+, spin 1), 7.29 eV for P on O (2+, spin 1/2), 4.15 eV for O on Pb (+, spin 3/2), 4.22 eV for interstitial B (+), 4.46 eV for O on B (+), 4.49 eV for Pb on O (+, spin 1/2), 5.69 eV for O on P (+), 6.62 eV for interstitial P (+), 7.80 eV for B on O (+) and 8.79 eV for P on O (+). Where a defect costs more at a greater charge, by these energies it never takes that charge with the Fermi level in the gap. For the Pb vacancy (4+), the B vacancy (+), interstitial O (4+), a lower form of B on O (+) and a lower form of B on O (3+) there is only a rough estimate from PBEsol, by which each would pin the Fermi level later. Around the PO₄ vacancy (3+), its 9 nearest Pb (at first 3.36 to 4.01 Å away) move by up to 0.3 Å outwards, and its 4 nearest O (at first 3.63 to 4.02 Å away) move about 0.05 Å outwards, counted from where the group's middle was.", "n-type limit: not settled, since the atoms didn't settle around one form of interstitial O (2−), interstitial O (4−), one form of O on Pb (4−) and O on B (5−), which might pin first. The structures that did settle put it at 0.92 eV or more, counted from the conduction-band bottom into the gap. With the Fermi level at that value, interstitial O (2−) costs nothing. This is with chemical potentials, counted from the elements at 0 K, of 0.00 eV for Pb, −2.86 eV for B, −3.23 eV for P and −2.56 eV for O, in equilibrium with elemental Pb, solid Pb₂B₂O₅ from the Materials Project and solid Pb₄O(PO₄)₂ from the Materials Project.", "In that growth, with the Fermi level at the conduction-band bottom, the formation energies, in the order in which the acceptors would pin it, are −1.85 eV for interstitial O (2−), −1.64 eV for the Pb vacancy (2−), −1.53 eV for B on P (2−), −1.88 eV for the B vacancy (3−), −2.49 eV for O on Pb (4−), −2.39 eV for the Pb vacancy (4−), −1.75 eV for the Pb vacancy (3−, spin 1/2), −2.31 eV for the P vacancy (5−), −2.14 eV for O on Pb (5−, spin 1/2), −1.60 eV for the O vacancy (4−), −1.15 eV for B on P (3−, spin 1/2), −2.23 eV for O on Pb (6−), −1.02 eV for Pb on B (3−), −0.97 eV for Pb on P (3−), −0.92 eV for the O vacancy (3−, spin 1/2), −1.19 eV for B on P (4−), −1.02 eV for Pb on B (4−, spin 1/2), −0.95 eV for the BO₃ vacancy (4−, spin 1/2), −0.93 eV for Pb on P (4−, spin 1/2), −0.65 eV for the PO₄ vacancy (3−), −0.61 eV for the PO₄ vacancy (4−, spin 1/2), −0.28 eV for the O vacancy (2−), −0.14 eV for the P vacancy (4−, spin 1/2), −0.04 eV for Pb on B (2−, spin 1/2), −0.01 eV for O on Pb (3−, spin 1/2), 0.05 eV for Pb on B (−), 0.60 eV for B on Pb (3−), 0.65 eV for the BO₃ vacancy (3−), 0.46 eV for the PO₄ vacancy (2−, spin 1/2), 1.03 eV for P on B (4−), 1.84 eV for O on P (6−, spin 1/2), 2.22 eV for O on P (7−), 2.66 eV for O on P (8−, spin 1/2), 1.86 eV for O on P (5−), 1.19 eV for P on B (3−, spin 1/2), 0.85 eV for the B vacancy (2−, spin 1/2), 0.96 eV for P on B (2−), 2.01 eV for P on O (4−, spin 1/2), 1.60 eV for O on B (3−), 2.14 eV for Pb on O (4−), 1.72 eV for Pb on O (3−, spin 1/2), 1.30 eV for Pb on P (2−, spin 1/2), 1.97 eV for P on O (3−), 2.02 eV for the P vacancy (3−), 1.36 eV for the BO₃ vacancy (2−, spin 1/2), 1.46 eV for B on Pb (2−, spin 1/2), 0.74 eV for the O vacancy (−, spin 1/2), 2.44 eV for interstitial P (3−), 3.33 eV for O on P (4−, spin 1/2), 1.79 eV for Pb on O (2−), 2.76 eV for P on Pb (3−), 4.05 eV for interstitial B (4−, spin 1/2), 1.02 eV for interstitial O (−, spin 1/2), 2.06 eV for O on Pb (2−), 3.73 eV for B on O (3−), 2.73 eV for P on O (2−, spin 1/2), 4.46 eV for interstitial B (3−), 1.52 eV for B on P (−, spin 1/2), 4.62 eV for O on P (3−), 3.58 eV for O on B (2−, spin 1/2), 1.79 eV for the PO₄ vacancy (−), 3.76 eV for P on Pb (2−, spin 1/2), 3.88 eV for interstitial P (2−, spin 1/2), 1.98 eV for the Pb vacancy (−, spin 1/2), 2.13 eV for the BO₃ vacancy (−, spin 1), 4.61 eV for the P vacancy (2−, spin 1/2), 4.73 eV for B on O (2−, spin 1/2), 4.84 eV for interstitial B (2−, spin 1/2), 2.65 eV for Pb on P (−), 2.68 eV for Pb on O (−, spin 1/2), 3.25 eV for B on Pb (−), 3.40 eV for P on O (−), 6.83 eV for O on P (2−, spin 1/2), 4.20 eV for interstitial P (−), 4.21 eV for P on Pb (−), 4.64 eV for O on Pb (−, spin 1/2), 5.15 eV for interstitial B (−), 5.56 eV for O on B (−), 6.06 eV for B on O (−, spin 1), 6.87 eV for the P vacancy (−) and 9.49 eV for O on P (−, spin 1). Where a defect costs more at a greater charge, by these energies it never takes that charge with the Fermi level in the gap. For the B vacancy (−), interstitial Pb (2−), interstitial Pb (4−) and a lower form of interstitial P (3−) there is only a rough estimate from PBEsol, by which each would pin the Fermi level later. Interstitial O (2−) has 3 Pb at 2.20 to 2.32 Å and 1 B at 2.52 Å.", "HSE06 often falls short in a gap this wide. DD-RSH-CAM, a hybrid whose exact exchange follows the crystal's screening in r²SCAN, puts the band edges 4.8 eV apart, by our DFT code and without spin–orbit coupling. In oxides that is often 0.5 eV or more too wide. With its edges in place of HSE06's, the same defects would give a p-type limit of 1.82 eV. In our tests on four oxides and nitrides, published n-type limits lay within about 0.2 eV of DD-RSH-CAM's, and three p-type ones between the two hybrids'.", "The O vacancy (4+), the O vacancy (3+), interstitial Pb (4+), interstitial Pb (3+), Pb on O (6+), Pb on O (5+), B on Pb (3+), B on Pb (2+), B on P (+), P on B (4+), P on B (3+), P on O (7+), P on O (6+), O on B (3+) and O on B (2+) are left out, since each doesn't hold that charge here, and takes electrons from the valence band or from distant atoms. Pb on O (5−) and P on B (−) are left out, since each doesn't hold that charge here, and gives electrons to the conduction band or to distant atoms. Whether a defect holds a charge was tested only in PBEsol or r²SCAN, so a state that is left out might be held with the Fermi level between r²SCAN's band edge and HSE06's. One of the runs for each of the P vacancy (+, spin 1) and the P vacancy (3+, spin 1) gave no usable energy, so a cheaper form may have been missed. A hole or an electron in a wide orbital that is made of a band's own states is taken to move with that band's edge from r²SCAN to HSE06. The formation energies above include that change, which is 1.00 eV for interstitial O (2+), 0.50 eV for Pb on B (2+, spin 1/2), 0.50 eV for Pb on P (2+, spin 1/2), 0.50 eV for O on Pb (+, spin 3/2), 0.50 eV for O on Pb (3+, spin 1/2), 0.50 eV for the Pb vacancy (−, spin 1/2), 0.17 eV for B on P (3−, spin 1/2) and 0.17 eV for P on B (3−, spin 1/2).", "The remaining notes are on the crystal's structure and ground state.", "The ground state's band edges weren't searched for again with spin–orbit coupling, so its gap with that may be too wide."]}, "run_times": {"this_property": ["Our DFT code, r²SCAN single point (56 atoms, 12 k-points): 13 s on 16 vCPUs (Intel Xeon).", "Our DFT code, HSE06 single point with band energies (56 atoms, 9 k-points, bands at 1 k-point): 5.0 min on 32 vCPUs (Intel Xeon).", "Our DFT code, r²SCAN single point with band energies (56 atoms, 24 k-points, bands at 4 k-points): 12 s on 16 vCPUs (AMD EPYC).", "Our DFT code, r²SCAN DFPT Γ-point phonons, permittivity and Born charges with their ground state (56 atoms, 12 k-points, further k-points of its own for the field's response): 3.5 min on 16 vCPUs (AMD EPYC).", "pydefect, finite-size charge corrections, 605 runs: 1 to 5 s each on 4 vCPUs, summing to 23 min.", "Our DFT code, r²SCAN DFPT permittivity and Born charges with their ground state (56 atoms, 12 k-points, further k-points of its own for the field's response): 81 s on 16 vCPUs (Intel Xeon).", "Our DFT code, RPA@r²SCAN dielectric matrix at one q-point with its ground state (56 atoms, 2 k-points, 3,583 empty bands, 100 eV screening cutoff): 18 min on 16 vCPUs (Intel Xeon).", "Our DFT code, DD-RSH-CAM single point (56 atoms, 9 k-points): 6.5 min on 32 vCPUs (Intel Xeon).", "Our DFT code, DD-RSH-CAM's screened stand-in single point with band energies (56 atoms, 9 k-points, bands at 1 k-point): 4.5 min on 32 vCPUs (Intel Xeon).", "Its runs, timed or not, include those on the perfect crystal, and any on an element, but not those behind its hull of competing phases."]}}